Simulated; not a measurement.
{"formula": "K2CuGa3Se6", "space_group": "C2/c", "property": "relaxed structure and ground state", "method": {"name": "B3LYP", "program": "dft", "in_general": "The crystal is relaxed with density functional theory in a plane-wave PAW code, using B3LYP, a hybrid functional that was fitted to molecules, with a fifth of exact exchange, with spin. DFT starts from a learned potential's guess (PET-MAD or PET-OMat) where that lies near the starting structure, and from the starting structure too where the guess goes far. A few collinear magnetic orders are tried wherever a moment survives, and the relaxation keeps the starting symmetry unless such an order lowers it. All this is at 0 K, for perfectly ordered crystals, without zero-point energy, spin–orbit coupling, a Hubbard U or long-range dispersion forces. Here r²SCAN relaxes each crystal first and searches its magnetic orders. B3LYP then relaxes it again on a coarser k-mesh, and its energy is corrected to the usual mesh by the change that r²SCAN shows between the two. In HSE06, where we tested it, that leaves an error of about 2 meV per atom in an insulator, and up to 20 in a metal. Where both functionals give a crystal no moments and a gap of over 0.15 eV, and r²SCAN shows that the coarser mesh displaces its structure, that is corrected in the same way."}, "structure": {"cell": {"a": 11.288, "b": 11.34, "c": 21.245, "beta": 97.74}, "sites": [["K", "8f", 0.0889, 0.1958, 0.081], ["K", "8f", 0.1736, 0.4311, 0.4189], ["Cu", "8f", 0.2508, 0.3137, 0.2501], ["Ga", "4e", 0, 0.0574, 0.25], ["Ga", "4e", 0, 0.5698, 0.25], ["Ga", "8f", 0.0334, 0.1865, 0.881], ["Ga", "8f", 0.2171, 0.4363, 0.6202], ["Se", "8f", 0.0889, 0.2981, 0.5511], ["Se", "8f", 0.1007, 0.4384, 0.1821], ["Se", "8f", 0.1104, 0.0563, 0.6798], ["Se", "8f", 0.135, 0.1888, 0.3179], ["Se", "8f", 0.1461, 0.3164, 0.82], ["Se", "8f", 0.1901, 0.0748, 0.949]], "relaxed_in": "B3LYP", "starting_structure": "a measured one from the Crystallography Open Database", "before_relaxation": {"space_group": "C2/c", "cell": {"a": 11.031, "b": 11.05, "c": 20.808, "beta": 97.71}, "sites": [["K", "8f", 0.0847, 0.1906, 0.0797], ["K", "8f", 0.1667, 0.4371, 0.4196], ["Cu", "8f", 0.2499, 0.3129, 0.2504], ["Ga", "4e", 0, 0.0569, 0.25], ["Ga", "4e", 0, 0.5678, 0.25], ["Ga", "8f", 0.0323, 0.1871, 0.8809], ["Ga", "8f", 0.2174, 0.4381, 0.6202], ["Se", "8f", 0.0854, 0.302, 0.5499], ["Se", "8f", 0.101, 0.4343, 0.1808], ["Se", "8f", 0.1129, 0.0582, 0.6795], ["Se", "8f", 0.1355, 0.1903, 0.3184], ["Se", "8f", 0.1479, 0.3168, 0.8204], ["Se", "8f", 0.1862, 0.0725, 0.9505]]}}, "values": {"volume_Å3_per_atom": 28.07, "density_g_per_cm3": 4.07, "formation_energy_eV_per_atom": -0.978, "band_gap_eV": 2.36, "least_direct_gap_eV": 2.36, "magnetic_order": "none"}, "measured": ["Measured at an unlisted temperature: a = 11.031 Å, b = 11.050 Å, c = 20.808 Å and β = 97.71° (Ma et al., Inorganic Chemistry, 2003; COD 4313156). The relaxed volume is 7.2% larger. In the measured cell, the relaxed fractional coordinates put every atom within 0.11 Å of its measured place."], "notes_on_the_results": {"notes": ["Relaxed K₂CuGa₃Se₆: space group C2/c, 48 atoms in the primitive cell, 28.07 Å³ per atom, 4.07 g/cm³", "Neighbours: K1 and K2 have 7 Se at 3.42 to 3.73 Å [1 more Se at 4.37 to 4.38 Å]. Cu has 4 Se (2 at 2.49 and 2 at 2.51 Å) [CuSe₄ tetrahedron, angles 107 to 114°]. Ga1, Ga2, Ga3 and Ga4 have 4 Se at 2.43 to 2.48 Å [GaSe₄ tetrahedron, angles 104 to 116°]. Se1 and Se6 have 2 Ga at 2.47 to 2.48 Å (108° apart) and 3 K at 3.42 to 3.73 Å. Se2, Se3, Se4 and Se5 have 2 Ga at 2.43 to 2.46 Å, 1 Cu at 2.49 to 2.51 Å and 2 K at 3.42 to 3.54 Å. The shortest Ga–Ga distance is 3.91 Å, Cu–Ga 3.94 Å and K–K 3.99 Å.", "Formation energy: −0.978 eV per atom, from bcc K (space group Im-3m), fcc Cu (space group Fm-3m), α-Ga (space group Cmce) and trigonal Se (space group P3_121).", "Magnetism: no moments.", "r²SCAN had relaxed the crystal to 26.34 Å³ per atom.", "Band gap (B3LYP): 2.36 eV, direct, at Γ. On this structure r²SCAN's gap is 1.32 eV, and direct."]}, "run_times": {"this_calculation": ["The learned potential PET-MAD, first guess at the structure, which DFT may not use (48 atoms): 14 s on 4 vCPUs (AMD EPYC).", "r²SCAN single point, 4 runs (48 atoms): from 23 s (9 k-points, spin-polarised) to 73 s (32 k-points) on 16 vCPUs, summing to 2.7 min.", "r²SCAN single point, 2 runs (48 atoms, 4 k-points): 23 to 30 s each on 4 vCPUs (AMD EPYC).", "r²SCAN relaxation, 3 runs (48 atoms): from 18 s (4 k-points, 5 steps) to 61 s (32 k-points, 6 steps) on 16 vCPUs (AMD EPYC), summing to 99 s.", "B3LYP relaxation (48 atoms, 4 k-points, 6 steps): 1.8 min on 32 vCPUs (Intel Xeon).", "B3LYP single point (48 atoms, 4 k-points): 39 s on 32 vCPUs (AMD EPYC).", "r²SCAN single point with band energies, 2 runs (48 atoms, 9 k-points): 30 s (bands at 21 k-points) and 73 s (bands at 40 k-points) on 16 vCPUs.", "B3LYP single point with band energies (48 atoms, 4 k-points, bands at 1 k-point): 45 s on 32 vCPUs (AMD EPYC).", "Together these used 3.4 vCPU-hours."]}}